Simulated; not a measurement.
{"formula": "Sr2Pd4Sn3Sb", "space_group": "P-4m2", "property": "optical response and colour of a metal", "method": {"name": "r²SCAN", "program": "dft", "known_error": "In our tests on 21 metals, its reflectance near 633 nm missed the measured one by 4 percentage points in the median, but by 19 to 28 in copper, TiN and AuAl₂, and in an earlier test by 38 in VN."}, "notes": ["The spectrum is that of independent particles, without local fields or spin–orbit coupling. The free electrons' damping isn't calculated, but taken as 0.1 eV. The transitions between bands are smeared by 0.1 eV, and their lifetimes, which would smooth peaks and dips, are left out.", "A reflectance is a flat surface's at normal incidence, and the colour is that of its mirror reflection in daylight. They and ε are means over polarisations. The film is free-standing and has that mean ε, and the sunlight is AM1.5G. The sphere is far smaller than the wavelength, and a value for a range is a mean over photon energy.", "The lowest plasmon is taken as the first energy at which ε₁ rises through zero with an ε₂ under 2, or under 5 if that zero is sharp. The strongest peak of energy loss can lie far higher. Over 8 eV ε₁ often grazes zero, so the plasmon can be many eV wide, and another zero could have counted. Its energy hasn't been tested against measurement."], "structure": {"cell": {"a": 4.709, "c": 10.573}, "sites": [["Sr", "2g", 0, 0.5, 0.2464], ["Pd", "1a", 0, 0, 0], ["Pd", "1b", 0.5, 0.5, 0], ["Pd", "2g", 0, 0.5, 0.6291], ["Sn", "1c", 0.5, 0.5, 0.5], ["Sn", "2g", 0, 0.5, 0.8814], ["Sb", "1d", 0, 0, 0.5]], "relaxed_in": "r²SCAN", "starting_structure": "a calculated one from the Alexandria database"}, "values": {"unscreened_plasma_energy_of_free_electrons_eV": 4.48, "least_unscreened_plasma_energy_over_polarisations_eV": 2.61, "polarisation_of_plasmon_and_onset": "across c", "lowest_plasmon_eV": 11.59, "interband_onset_eV": null, "reflectance_percent": {"450 nm": 40, "550 nm": 61, "633 nm": 68, "650 nm": 69}, "permittivity_at_633_nm": {"ε1": -9.4, "ε2": 9.7}, "interband_ε2": {"0.5 eV": 49, "0.75 eV": 43, "1 eV": 45, "1.25 eV": 29, "1.5 eV": 16, "2 eV": 9.0, "3 eV": 5.7, "5 eV": 7.1}, "plasmonic_quality_−ε1/ε2_at_633_nm": 0.97, "colour_CIELAB": {"L*": 82, "a*": 0, "b*": 20, "C*": 20}, "sunlight_absorbed_by_an_opaque_piece_percent": 35, "daylight_through_a_10_nm_film_percent": 46, "width_of_hyperbolic_range_eV": 0.0, "absorption_of_a_small_sphere_in_water_um2_per_um3": {"400 to 700 nm": 34, "700 to 1350 nm": 4.3}, "mean_interband_ε2_from_800_to_2500_nm": 36}, "ground_state": {"method": "r²SCAN", "program": "dft", "energy_above_hull_meV_per_atom": 25, "magnetic_order": "none"}, "notes_on_the_results": {"notes": ["The free electrons' plasma energy is 4.48 eV (5.2 across c and 2.6 along c). The plasmon is given for light polarised across c, where the crystal conducts best. That polarisation's ε₁ first rises through zero at 3.29 eV, but with an ε₂ of 6.4 that is too damped to count as a plasmon. The lowest zero that is sharp, or has little loss, is the plasmon at 11.59 eV.", "Up to 8 eV, the mean ε₂ of the transitions between bands has a local peak of 7.5 at 4.6 eV. For light polarised across c, the ε₂ of the transitions between bands is already over 1 at 0.3 eV, the lowest energy that is looked at, so no onset is given. A clear window, in which it stays under 1 just above the plasmon, is looked for only where the plasmon lies under 5 eV.", "At 633 nm, depending on the polarisation, it reflects 69% across c and 65% along c, a contrast of 4 points.", "Between 0.5 and 5 eV, a small sphere of it in water absorbs with its most prominent peak at 2.78 eV, where its cross-section for each volume is 47 μm² per μm³ and ε is −2.3 + 4.1i for the polarisation that absorbs most. By 5 eV that cross-section has risen further, to 64. The sphere's plasmon needs ε₁ near −3.5 and a small ε₂.", "From 0.47 eV to 1.04 eV, ε₁ is negative for one polarisation and positive for another, and that is the widest of several such stretches. But to count as hyperbolic it has to be larger in size than ε₂ in both, and no such range is 0.05 eV wide. Within that stretch it comes nearest at 0.68 eV, where ε is −51 + 52i across c and 25 + 41i along c."]}, "run_times": {"this_property": ["r²SCAN single point with independent-particle optics (10 atoms, 256 k-points, 128-point k-mesh for the optics, 174 bands, k·p interpolation between the k-points): 2.4 min on 4 vCPUs (AMD EPYC)."]}}